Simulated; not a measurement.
{"series": "Ions by the loss of NMe2 from Si(NMe2)ₙ, in the gas", "what_changes": "the number of NMe2 ligands, n", "about": "These values are gathered from the members' own records, and the series may have further members that aren't given here. A pair of members is compared in the methods that have both. The methods disagree on it if two put it in opposite orders, each by more than any stated margin, and it's otherwise too close to tell if one is within that margin. Signs are counted likewise. A percentage is null where the mean size is within the margin. Agreement between methods doesn't show that they're right.", "quantities": [{"quantity": "the threshold at 0 K of dissociative attachment, with the electron on what is lost, in eV", "methods_and_checks": ["A threshold is the least energy that an electron has to bring for the parts at rest, with no barrier or resonance calculated, and a negative one means that the step gives out energy. Single points in PySCF, in a triple-zeta basis with diffuse functions (quadruple zeta for CCSD(T)), on ωB97X-D3(BJ) structures, with a shared spin–orbit shift and, unless the value is vertical, zero-point energy. A member may never have been made. Each ion has the lowest form that any start reached. Other isomers weren't searched for, and may lie lower. Thresholds of attachment aren't checked against measurements."], "members": [{"member": "e⁻ + Si(NMe2) → Si + NMe2⁻", "ωB97M-V": 3.47, "PBE0-D3(BJ)": 3.46, "r²SCAN-D4": 3.4, "B2GP-PLYP-D3(BJ)": 3.47, "CCSD(T)": 3.43}, {"member": "e⁻ + Si(NMe2)2 → Si(NMe2) + NMe2⁻", "ωB97M-V": 3.13, "PBE0-D3(BJ)": 2.98, "r²SCAN-D4": 2.86, "B2GP-PLYP-D3(BJ)": 3.06, "CCSD(T)": 3.07}, {"member": "e⁻ + Si(NMe2)3 → Si(NMe2)2 + NMe2⁻", "ωB97M-V": 1.41, "PBE0-D3(BJ)": 1.64, "r²SCAN-D4": 1.63, "B2GP-PLYP-D3(BJ)": 1.56}, {"member": "e⁻ + Si(NMe2)4 → Si(NMe2)3 + NMe2⁻", "ωB97M-V": 3.85, "PBE0-D3(BJ)": 3.59, "r²SCAN-D4": 3.4, "B2GP-PLYP-D3(BJ)": 3.74}], "agreement": {"margin": 0.05, "all methods": {"on_each_member's_sign": {"agree": 4, "disagree": 0}, "on_each_pair's_order": {"agree": 5, "disagree": 0, "too_close_to_tell": 1}}, "PBE0-D3(BJ) against ωB97M-V": {"on_each_member's_sign": {"agree": 4, "disagree": 0}, "on_each_pair's_order": {"agree": 6, "disagree": 0}, "mean_difference": -0.0475, "mean_absolute_difference_as_percent_of_the_mean_size": 5.5, "mean_absolute_difference_in_changes_between_members_as_percent_of_their_mean_size": 21.0}, "r²SCAN-D4 against ωB97M-V": {"on_each_member's_sign": {"agree": 4, "disagree": 0}, "on_each_pair's_order": {"agree": 5, "disagree": 0, "too_close_to_tell": 1}, "mean_difference": -0.143, "mean_absolute_difference_as_percent_of_the_mean_size": 8.5, "mean_absolute_difference_in_changes_between_members_as_percent_of_their_mean_size": 28.9}, "B2GP-PLYP-D3(BJ) against ωB97M-V": {"on_each_member's_sign": {"agree": 4, "disagree": 0}, "on_each_pair's_order": {"agree": 6, "disagree": 0}, "mean_difference": -0.0075, "mean_absolute_difference_as_percent_of_the_mean_size": 2.8, "mean_absolute_difference_in_changes_between_members_as_percent_of_their_mean_size": 11.1}, "CCSD(T) against ωB97M-V": {"on_each_member's_sign": {"agree": 2, "disagree": 0}, "on_each_pair's_order": {"agree": 1, "disagree": 0}, "mean_difference": -0.05, "mean_absolute_difference_as_percent_of_the_mean_size": 1.5, "mean_absolute_difference_in_changes_between_members_as_percent_of_their_mean_size": 5.9}}}, {"quantity": "the threshold at 0 K of dissociative ionisation, in eV", "methods_and_checks": ["A threshold is the least energy that an electron has to bring for the parts at rest, with no barrier or resonance calculated, and a negative one means that the step gives out energy. Single points in PySCF, in a triple-zeta basis with diffuse functions (quadruple zeta for CCSD(T)), on ωB97X-D3(BJ) structures, with a shared spin–orbit shift and, unless the value is vertical, zero-point energy. A member may never have been made. Each ion has the lowest form that any start reached. Other isomers weren't searched for, and may lie lower. The check that follows covers only the members that are marked as within it. On 16 measured thresholds of dissociative ionisation (of halomethanes, three hydrides and three carbonyls), ωB97M-V is off by a mean of 0.25 eV (2.1%), which passes the limit of 3% that was set beforehand, as do its trends."], "members": [{"member": "e⁻ + Si(NMe2) → Si⁺ + NMe2 + 2 e⁻", "ωB97M-V": 11.83, "PBE0-D3(BJ)": 12.06, "r²SCAN-D4": 12.09, "B2GP-PLYP-D3(BJ)": 11.94, "CCSD(T)": 12.06}, {"member": "e⁻ + Si(NMe2)2 → Si(NMe2)⁺ + NMe2 + 2 e⁻", "ωB97M-V": 9.83, "PBE0-D3(BJ)": 9.91, "r²SCAN-D4": 9.84, "B2GP-PLYP-D3(BJ)": 9.87, "CCSD(T)": 9.99}, {"member": "e⁻ + Si(NMe2)3 → Si(NMe2)2⁺ + NMe2 + 2 e⁻", "ωB97M-V": 9.44, "PBE0-D3(BJ)": 9.38, "r²SCAN-D4": 9.26, "B2GP-PLYP-D3(BJ)": 9.4}, {"member": "e⁻ + Si(NMe2)4 → Si(NMe2)3⁺ + NMe2 + 2 e⁻", "ωB97M-V": 9.09, "PBE0-D3(BJ)": 8.97, "r²SCAN-D4": 8.82, "B2GP-PLYP-D3(BJ)": 9.0}], "agreement": {"margin": 0.05, "all methods": {"on_each_member's_sign": {"agree": 4, "disagree": 0}, "on_each_pair's_order": {"agree": 6, "disagree": 0}}, "PBE0-D3(BJ) against ωB97M-V": {"on_each_member's_sign": {"agree": 4, "disagree": 0}, "on_each_pair's_order": {"agree": 6, "disagree": 0}, "mean_difference": 0.0325, "mean_absolute_difference_as_percent_of_the_mean_size": 1.2, "mean_absolute_difference_in_changes_between_members_as_percent_of_their_mean_size": 13.8}, "r²SCAN-D4 against ωB97M-V": {"on_each_member's_sign": {"agree": 4, "disagree": 0}, "on_each_pair's_order": {"agree": 6, "disagree": 0}, "mean_difference": -0.045, "mean_absolute_difference_as_percent_of_the_mean_size": 1.8, "mean_absolute_difference_in_changes_between_members_as_percent_of_their_mean_size": 20.7}, "B2GP-PLYP-D3(BJ) against ωB97M-V": {"on_each_member's_sign": {"agree": 4, "disagree": 0}, "on_each_pair's_order": {"agree": 6, "disagree": 0}, "mean_difference": 0.005, "mean_absolute_difference_as_percent_of_the_mean_size": 0.7, "mean_absolute_difference_in_changes_between_members_as_percent_of_their_mean_size": 7.9}, "CCSD(T) against ωB97M-V": {"on_each_member's_sign": {"agree": 2, "disagree": 0}, "on_each_pair's_order": {"agree": 1, "disagree": 0}, "mean_difference": 0.195, "mean_absolute_difference_as_percent_of_the_mean_size": 1.8, "mean_absolute_difference_in_changes_between_members_as_percent_of_their_mean_size": 3.5}}}, {"quantity": "the threshold at 0 K of dissociative attachment, with the electron on what remains, in eV", "methods_and_checks": ["A threshold is the least energy that an electron has to bring for the parts at rest, with no barrier or resonance calculated, and a negative one means that the step gives out energy. Single points in PySCF, in a triple-zeta basis with diffuse functions (quadruple zeta for CCSD(T)), on ωB97X-D3(BJ) structures, with a shared spin–orbit shift and, unless the value is vertical, zero-point energy. A member may never have been made. Each ion has the lowest form that any start reached. Other isomers weren't searched for, and may lie lower. Thresholds of attachment aren't checked against measurements."], "members": [{"member": "e⁻ + Si(NMe2) → Si⁻ + NMe2", "ωB97M-V": 2.66, "PBE0-D3(BJ)": 2.42, "r²SCAN-D4": 2.27, "B2GP-PLYP-D3(BJ)": 2.68, "CCSD(T)": 2.54}, {"member": "e⁻ + Si(NMe2)2 → Si(NMe2)⁻ + NMe2", "note": "The singlet of Si(NMe2)⁻ lies too close to its triplet to be sure of its spin.", "ωB97M-V": 3.54, "PBE0-D3(BJ)": 3.14, "r²SCAN-D4": 2.96, "B2GP-PLYP-D3(BJ)": 3.45, "CCSD(T)": 3.45}, {"member": "e⁻ + Si(NMe2)4 → Si(NMe2)3⁻ + NMe2", "ωB97M-V": 3.18, "PBE0-D3(BJ)": 3.09, "r²SCAN-D4": 2.94, "B2GP-PLYP-D3(BJ)": 3.27}], "agreement": {"margin": 0.05, "all methods": {"on_each_member's_sign": {"agree": 3, "disagree": 0}, "on_each_pair's_order": {"agree": 2, "disagree": 0, "too_close_to_tell": 1}}, "PBE0-D3(BJ) against ωB97M-V": {"on_each_member's_sign": {"agree": 3, "disagree": 0}, "on_each_pair's_order": {"agree": 2, "disagree": 0, "too_close_to_tell": 1}, "mean_difference": -0.243, "mean_absolute_difference_as_percent_of_the_mean_size": 7.8, "mean_absolute_difference_in_changes_between_members_as_percent_of_their_mean_size": 35.2}, "r²SCAN-D4 against ωB97M-V": {"on_each_member's_sign": {"agree": 3, "disagree": 0}, "on_each_pair's_order": {"agree": 2, "disagree": 0, "too_close_to_tell": 1}, "mean_difference": -0.403, "mean_absolute_difference_as_percent_of_the_mean_size": 12.9, "mean_absolute_difference_in_changes_between_members_as_percent_of_their_mean_size": 38.6}, "B2GP-PLYP-D3(BJ) against ωB97M-V": {"on_each_member's_sign": {"agree": 3, "disagree": 0}, "on_each_pair's_order": {"agree": 3, "disagree": 0}, "mean_difference": 0.00667, "mean_absolute_difference_as_percent_of_the_mean_size": 2.1, "mean_absolute_difference_in_changes_between_members_as_percent_of_their_mean_size": 20.5}, "CCSD(T) against ωB97M-V": {"on_each_member's_sign": {"agree": 2, "disagree": 0}, "on_each_pair's_order": {"agree": 1, "disagree": 0}, "mean_difference": -0.105, "mean_absolute_difference_as_percent_of_the_mean_size": 3.4, "mean_absolute_difference_in_changes_between_members_as_percent_of_their_mean_size": 3.4}}}]}